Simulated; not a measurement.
{"formula": "C7H3F3O2", "space_group": "P2_1/c", "property": "band gap", "method": {"name": "HSE06, without phonons or spin–orbit coupling, but for the values that name the coupling", "program": "dft", "known_error": "In our tests on crystals of molecules or rare-gas atoms, HSE06's gap was 2 to 4.6 eV narrower than our G₀W₀'s and 3.8 narrower than one measured band gap, though 0.3 above one edge of absorption."}, "notes": ["HSE06's band edges were sought on its k-mesh, at points where the ground state's bands lie at or near their edges, and where its own levels pointed to a narrower gap. So a place that symmetry doesn't fix is usually taken from those bands, and is only rough.", "Coordinates of k are in the reciprocal axes of the conventional cell."], "values": {"band_gap_eV": 4.47, "gap_type": "indirect", "valence_top_at": "zone-boundary point k = (0.5, 0, 0)", "conduction_bottom_at": "zone-boundary point k = (0.5, 0.5, 0)", "least_direct_gap_eV": 4.52, "least_direct_gap_at": "near k = (0.5, 0.4, 0)", "band_gap_with_spin_orbit_eV": 4.47}, "structure": {"cell": {"a": 5.024, "b": 5.061, "c": 23.856, "beta": 97.28}, "sites": [["C", "4e", 0.0702, 0.063, 0.1442], ["C", "4e", 0.0727, 0.593, 0.5958], ["C", "4e", 0.1081, 0.1956, 0.412], ["C", "4e", 0.1108, -0.0137, 0.8179], ["C", "4e", 0.2532, 0.548, 0.5527], ["C", "4e", 0.2862, 0.1412, 0.3738], ["C", "4e", 0.2861, 0.198, 0.8269], ["H", "4e", 0.1051, 0.0737, 0.4493], ["H", "4e", 0.4264, 0.5212, 0.8801], ["H", "4e", 0.5278, 0.174, 0.0291], ["O", "4e", 0.2596, 0.7034, 0.5129], ["O", "4e", 0.4018, 0.1652, 0.0592], ["F", "4e", 0.1125, 0.6664, 0.2726], ["F", "4e", 0.2415, 0.261, 0.1572], ["F", "4e", 0.4543, 0.2574, 0.2892]], "relaxed_in": "r²SCAN+rVV10", "starting_structure": "a measured one from the Crystallography Open Database"}, "ground_state": {"method": "r²SCAN+rVV10", "program": "dft", "energy_above_hull_meV_per_atom": 266, "band_gap_eV": 3.64, "magnetic_order": "none"}, "notes_on_the_results": {"notes": ["Spin–orbit coupling doesn't change the gap in r²SCAN on this structure, and so is taken not to change HSE06's.", "The remaining notes are on the crystal's structure and ground state.", "Its volume ends 7% smaller than in the measured structure from which it began. The calculation leaves out thermal and zero-point expansion."]}, "run_times": {"this_property": ["HSE06 single point with band energies (60 atoms, 12 k-points, bands at 7 k-points): 47 s on 16 vCPUs (Intel Xeon).", "r²SCAN single point, 2 runs (60 atoms): 10 s (25 k-points) and 26 s (64 k-points) on 16 vCPUs (Intel Xeon).", "r²SCAN single point with band energies, 3 runs (60 atoms, 25 k-points): from 19 s (bands at 17 k-points) to 50 s (bands at 63 k-points) on 16 vCPUs (Intel Xeon), summing to 99 s.", "r²SCAN+SOC single point with band energies (60 atoms, 25 k-points, with a search for the band edges over many further k-points): 41 s on 16 vCPUs (Intel Xeon).", "Together these used 59 vCPU-minutes.", "Of these, the runs added for a study of the band edges with spin–orbit coupling (methods run: r²SCAN, r²SCAN+SOC) used 47 vCPU-minutes.", "A calculation may also rest on runs that weren't added for it."]}}